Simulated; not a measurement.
{"what": "Modifying a surface, as before an etch: added F, on bare Ir(111)", "coverage": "18 F atoms in the cell, which is 23.6 per nm², or 3/2 for each (1×1) cell of the unreconstructed face", "series": "The coverage changes, through 1, 3, 4, 6, 9, 12 and 18 in the cell.", "method": "Plane-wave PAW DFT in our DFT code, with a smooth cutoff centred on 570 eV, a shifted 4×4 mesh, a dipole correction, and Gaussian smearing of 0.2 eV, extrapolated to zero. Slabs and gases were relaxed in r²SCAN+rVV10. RPBE and rev-vdW-DF2 are single points on the r²SCAN+rVV10 structures and lattice, and of those only rev-vdW-DF2 has dispersion. The cell keeps the untreated lattice, so a modified layer can be strained. Energies have no zero-point, thermal or spin–orbit terms, and none is a barrier. Each slab's energy had a search for lower electronic states, spin-polarised ones included. Each gas is the lowest of a few shapes, in each functional's own lowest spin, which needn't be the measured ground state.", "starting_surface": "Ir₆₀, over 76.4 Å². The slab was cut from the bulk crystal, with 5 atomic layers. The lowest 2 are held at the bulk's places.", "search": "Basin hopping with short anneals, on the learned potentials PET-MAD-XS and PET-MAD-S (1.6), which have no spin, tried 20,908 structures, with the added atoms on the surface, in its bonds and beneath it. From the lowest, 400 more were tried on another learned potential. The lowest structures on like materials and with other added elements were also tried here, first on a learned potential. The surface's own atoms could move, but none was added or lost. A structure didn't count if a molecule had come off, if two like added atoms had bonded, if one lay among the held atoms, or if it stood over 6 Å above the starting top. DFT calculated 20 of them and relaxed 8, with PET-MAD-S choosing the optimiser's steps. DFT ranked them without spin, apart from the few that had a search for lower states, and then tried 19 of the others again with spin. The lowest in this cell needn't be the real surface's form, nor one that it can reach.", "known_errors": "This kind's check against measurements passed for structures, and missed for energies and levels. In r²SCAN+rVV10, 25 bond lengths of adatoms on metals, Si and Ge were off by a mean 1.3% (0.03 Å), and the commonest site was right in all 30 layers, though for I on Ni(100) the lowest structure was a rebuilt one, and not the measured overlayer. It overbound H, O, Cl and I on metals by a mean 12% of the bond to the free atom (0.41 eV in 14 cases, against a mark of 8%), and by 28% in the four with a halogen. On those 14, rev-vdW-DF2 erred by 12% and RPBE by 5%. They take the lowest calculated coverage, which can be below the measured one. In r²SCAN+rVV10, eight changes of a work function, ionisation energy or electron affinity were off by a mean 38% (0.51 eV, against a mark of 25%), and 11 of 12 measured signs were right. The largest error was 87% (2.6 eV), for O on diamond, where the search found a rebuilt layer that the real surface needn't have. Against nine measured enthalpies of reactions among main-group gases, the bare electronic energies were off by a mean 2% (0.16 eV) in r²SCAN+rVV10, 8% in RPBE, 5% in rev-vdW-DF2 and 2% in HSE06. Against four of tungsten's fluorides, which also lack spin–orbit coupling, r²SCAN+rVV10 overbound by a mean 7% (0.9 eV). Removal energies haven't been checked against measurements, and aren't etch rates. They can jump by several eV between coverages, with how well the hole heals. Of about 1,600 whose remaining atoms another calculation also reached, a fifth were over 10% lower with the rest in its lowest known form. RPBE's removal energies can be far below the others'. In one test each on Si, TiN and HfO₂, relaxing the slabs in RPBE at its own volume raised them by 1, 5 and 19% (up to 0.65 eV), which closed under a fifth of that difference. A second search, twice as hard and from another seed, ended over 0.05 eV a cell above or below the first in 3 of 78 plain overlayers, and in 33 of 76 rebuilt layers. Those 33 differed by a median 3% of the mean reaction energy (0.04 eV), and four by over 10%. On the same structures and one k-point, VASP differed from our DFT code by a mean 0.7% in both 173 reaction energies (0.01 eV) and 100 removal energies (0.03 eV). Lower structures can still have been missed. A rebuilt layer's shift of levels depends on the structure that its search ended in, which all the methods share. In 76 such layers a second search moved it by a mean 22% (0.24 eV) in r²SCAN+rVV10, and by up to 2 eV, with a change of sign. It moved 78 plain overlayers' shifts by a mean 4%, and seven of those by 0.05 to 0.5 eV.", "lowest_structure_in_r²SCAN+rVV10": "Back bonds broken in the cell: 17. Added atoms that lie beneath a neighbour: 4. Atoms other than H, N, O, S and halogens that lie over 1.2 Å from the starting places that they best match: 2 Ir (up to 5.3 Å; 2 lifted by over 1.5 Å, and at most 4.1).", "reaction_energies_eV (negative is downhill)": [{"reaction": "1/2 F₂(g) → F(surface)", "mean_from_the_starting_surface": {"r²SCAN+rVV10": -2.31, "RPBE": -1.83, "rev-vdW-DF2": -2.09}, "methods_on_its_sign": "they agree", "mean_from_12_to_18_in_the_cell": {"r²SCAN+rVV10": -1.68, "RPBE": -1.45, "rev-vdW-DF2": -1.47}}, {"reaction": "F(g) → F(surface)", "mean_from_the_starting_surface": {"r²SCAN+rVV10": -3.17, "RPBE": -2.81, "rev-vdW-DF2": -3.27}, "methods_on_its_sign": "they agree"}, {"reaction": "HF(g) → F(surface) + 1/2 H₂(g)", "mean_from_the_starting_surface": {"r²SCAN+rVV10": 0.51, "RPBE": 0.86, "rev-vdW-DF2": 0.62}, "methods_on_its_sign": "they agree"}], "taking_off_an_atom": {"about": "The energy to take one atom of the surface into the gas, alone or with ligands from within 5 Å. PET-MAD-S ranked up to 12 unlike atoms that have enough within that reach, mostly with only their own and the nearest others, and DFT relaxed what the easiest of those left behind. That had no further search, so each value is an upper bound on its reaction's energy in this cell. A lone atom was taken from a modified site. Bonds and moves are net changes, since a like atom can drop into the hole. Only these products were tried.", "from_this_surface": [{"leaves_as": "IrF₄(g)", "its_unpaired_electrons_in_r²SCAN+rVV10": 3, "energy_eV": {"r²SCAN+rVV10": 1.28, "RPBE": -0.15, "rev-vdW-DF2": 0.88}, "methods_on_the_sign": "they disagree, though the two with dispersion agree", "bonds_cut": {"Ir–F": 2}, "its_ligands": "It had 4 of its 4 ligands already.", "atoms_tried": 2, "largest_move_of_the_rest_Å": 0.25}, {"leaves_as": "IrF₆(g)", "its_unpaired_electrons_in_r²SCAN+rVV10": 3, "energy_eV": {"r²SCAN+rVV10": 2.37, "RPBE": 0.39, "rev-vdW-DF2": 1.82}, "methods_on_the_sign": "they agree", "bonds_cut": {"Ir–F": 2}, "net_bonds_gained_by_the_rest": {"Ir–F": 1}, "its_ligands": "It had 6 of its 6 ligands already.", "atoms_tried": 2, "largest_move_of_the_rest_Å": 1.43}], "from_the_starting_surface": [{"leaves_as": "Ir(g)", "its_unpaired_electrons_in_r²SCAN+rVV10": 3, "energy_eV": {"r²SCAN+rVV10": 9.39, "RPBE": 8.04, "rev-vdW-DF2": 9.35}, "methods_on_the_sign": "they agree", "bonds_cut": {"Ir–Ir": 9}, "atoms_tried": 1, "largest_move_of_the_rest_Å": 0.05}]}, "the_modified_layer": {"about": "All in r²SCAN+rVV10, as means over each group. For the surface's own atoms, two numbers are the values before and after the modification. Bonds are judged by distance. A back bond joins two of the starting surface's atoms, other than H and terminal groups, and counts as broken once it's 25% longer or another atom has gone into it. ICOHP (more negative for a stronger covalent bond, and not a bond energy) and the bond order ICOBI come from our DFT code's own, still provisional projection, and compare only between bonds of the same elements. Bader's charges are left out where their basins are in doubt. Löwdin's depend on the projection, and show only trends.", "added_atoms": [{"atoms": "13 F, bonded to 1 Ir", "height_over_those_Å": 1.18, "Bader_charge_e": -0.49, "Löwdin_charge_e": -0.39, "F–Ir": {"length_Å": 1.868, "range_Å": [1.83, 1.98], "ICOHP_eV": -4.74, "ICOBI": 0.6}}, {"atoms": "4 F, bonded to 2 Ir, with at least one of those over 0.6 Å above it", "height_over_those_Å": 0.33, "Bader_charge_e": -0.59, "Löwdin_charge_e": -0.46, "F–Ir": {"length_Å": 2.034, "range_Å": [1.97, 2.07], "ICOHP_eV": -2.74, "ICOBI": 0.3}}, {"atoms": "1 F, bonded to 2 Ir", "height_over_those_Å": 0.8, "Bader_charge_e": -0.57, "Löwdin_charge_e": -0.43, "F–Ir": {"length_Å": 2.003, "ICOHP_eV": -3.08, "ICOBI": 0.36}}], "lowest_and_highest_added_atom_over_the_starting_top_Å": [0.5, 5.89], "mean_distance_to_the_nearest_like_added_atom_Å": {"F": 2.61}, "the_surface's_atoms": [{"atoms": "9 Ir, bonded to 1 F of the added atoms", "rise_Å": -0.04, "Bader_charge_e": [-0.07, 0.41], "change_of_Löwdin_charge_e": 0.36, "back_bonds_an_atom": {"before": 9.0, "kept": 8.1, "broken": 0.9}, "kept_back_bonds": {"to": "Ir", "length_Å": [2.697, 2.688], "ICOHP_eV": [-1.53, -1.54], "ICOBI": [0.276, 0.28]}}, {"atoms": "1 Ir, bonded to 2 F of the added atoms", "rise_Å": -0.03, "Bader_charge_e": [-0.07, 0.6], "change_of_Löwdin_charge_e": 0.52, "back_bonds_an_atom": {"before": 9.0, "kept": 7.0, "broken": 2.0}, "kept_back_bonds": {"to": "Ir", "length_Å": [2.696, 2.69], "ICOHP_eV": [-1.52, -1.61], "ICOBI": [0.274, 0.296]}}, {"atoms": "2 lifted Ir, bonded to 6 F of the added atoms", "rise_Å": 3.64, "Bader_charge_e": [-0.07, 2.35], "change_of_Löwdin_charge_e": 1.89, "size_of_the_Hirshfeld_moment_μB": [0, 0.96], "back_bonds_an_atom": {"before": 9.0, "kept": 0.0, "broken": 9.0}}], "broken_back_bonds_in_the_cell": 17, "the_cell's_net_and_summed_absolute_moments_μB": {"after": [3.06, 3.1]}}, "levels_eV": {"work_function_before_and_after": {"r²SCAN+rVV10": [5.65, 8.27], "RPBE": [5.36, 7.75], "rev-vdW-DF2": [5.77, 8.09]}, "its_change": {"r²SCAN+rVV10": 2.62, "RPBE": 2.39, "rev-vdW-DF2": 2.32}}, "other_structures": {"others_that_r²SCAN+rVV10_relaxed_to_within_0.01_to_0.2_eV_a_cell": 3, "some_with_other_sites_or_bonds (which needn't be the next lowest)": [{"r²SCAN+rVV10_energy_above_this_one_eV_a_cell": 0.19, "added_atoms": "10 F bonded to 1 Ir; 6 F bonded to 2 Ir, with at least one of those over 0.6 Å above it; 2 F bonded to 2 Ir. Broken bonds of the surface's own: 17."}]}, "structure": {"about": "Relaxed in r²SCAN+rVV10, in Cartesian Å, and without its 36 deepest atoms.", "cell": [[9.391, 0.0, 0.0], [-4.695, 8.133, 0.0], [0.0, 0.0, 28.0]], "added": ["F 1.58 3.32 16.69", "F 2.47 1.32 15.24", "F -2.34 6.77 15.05", "F 0.03 8.11 15.03", "F -0.04 2.10 14.98", "F 0.59 4.65 14.74", "F 3.16 3.86 14.62", "F -3.14 8.13 12.84", "F 1.57 2.70 12.84", "F 3.87 1.36 12.83", "F -0.77 6.67 12.83", "F 3.92 6.66 12.62", "F 8.53 1.36 12.62", "F 6.21 0.12 12.62", "F -0.92 3.98 12.62", "F 1.67 5.38 12.61", "F 6.12 5.19 12.60", "F 4.90 3.06 11.30"], "others": ["Ir 1.52 3.06 14.86", "Ir -1.52 8.06 14.02", "Ir 1.59 0.00 10.78", "Ir -0.79 6.78 10.77", "Ir 1.56 2.72 10.77", "Ir 3.93 1.41 10.77", "Ir 3.90 6.74 10.75", "Ir 8.59 1.34 10.74", "Ir -0.81 4.04 10.74", "Ir 6.23 5.37 10.74", "Ir 6.25 0.02 10.74", "Ir 1.58 5.40 10.74", "Ir 5.46 6.76 8.66", "Ir -1.58 5.40 8.66", "Ir 0.78 1.35 8.65", "Ir 0.80 4.07 8.65", "Ir 7.81 2.71 8.65", "Ir 3.14 5.40 8.65", "Ir 7.81 0.02 8.65", "Ir 0.78 6.78 8.65", "Ir 3.16 2.73 8.65", "Ir 5.48 1.39 8.64", "Ir 3.13 0.01 8.64", "Ir 5.48 4.06 8.60"]}, "run_times": ["r²SCAN+rVV10 relaxation of the starting surface in our DFT code, with other functionals' single points (60 atoms): 1,848 s on 16 vCPUs (AMD EPYC).", "r²SCAN+rVV10 relaxations of a gas in our DFT code, with other functionals' single points, 7 runs (1 to 7 atoms): 29 to 1,851 s each on 8 vCPUs (AMD EPYC).", "relaxations with the treatment undone, on the learned potential PET-MAD-S (1.6): 19 s on 32 vCPUs (AMD EPYC).", "r²SCAN+rVV10 relaxations of the surfaces that products leave behind, in our DFT code, with other functionals' single points, 2 runs (59 to 71 atoms): 1,747 to 4,872 s each on 32 vCPUs (AMD EPYC, Intel Xeon).", "basin hopping on the learned potentials PET-MAD-XS and PET-MAD-S (1.6), 2 runs (78 atoms): 2,757 to 3,238 s each on 16 vCPUs (AMD EPYC).", "random changes to structures, with no calculation, 2 runs: 6 to 7 s each on 4 vCPUs (AMD EPYC).", "relaxations with a learned potential, and not DFT, 4 runs (78 atoms): 2 to 26 s each on one shared H100.", "r²SCAN+rVV10 relaxations of a coverage's candidates in our DFT code, with other functionals' single points, 2 runs (78 atoms): 5,610 to 14,772 s each on 32 vCPUs (AMD EPYC, Intel Xeon)."]}